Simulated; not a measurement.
{"formula": "Ag3TeS3Br", "space_group": "R3m", "property": "orbital make-up of the electronic states", "method": {"name": "r²SCAN+rVV10, with Löwdin's projections of the states", "program": "our DFT code", "known_error": "In our tests on 61 crystals, our DFT code and VASP agreed within 0.05 eV on a centre and 1 point on a share nine times in ten, but another choice of orbitals often changes a share by 10 to 60% of itself, and typically moves a centre by 0.1 eV, or by 0.3 for an early metal's d and 0.7 for a metal's p."}, "notes": ["Our DFT code projects the states on free atoms' orbitals, made orthogonal by Löwdin's method, and our own script averages over energy, so counts and shares are approximate.", "A shell's centre is the mean energy of the middle 80% of its filled states, over all its element's atoms, and its marks are the means around their 10% and 90% points. Its count includes its share of the bonds, so a formally empty shell has one too.", "The shares of the highest filled and the lowest empty state are means over any states that are degenerate with them. Those within 0.3 eV can differ, since a flatter band nearby can outweigh that state.", "These states are calculated without spin–orbit coupling, which would split Br 4p and Te 5p.", "The remaining notes are on the crystal's structure and ground state.", "r²SCAN+rVV10 puts Cu's and Ag's filled d levels too high, so such a compound's gap is typically 0.6 to 1.1 eV too narrow, and can close."], "caution": "Some of these results are doubtful; see the notes after them.", "values": {"filled_shells": {"Ag 4d": {"electrons_per_atom": 9.8, "centre_eV": -3.15, "lower_mark_eV": -4.5, "upper_mark_eV": -1.4}, "Te 5s": {"electrons_per_atom": 1.8, "centre_eV": -12.2, "lower_mark_eV": -15.3, "upper_mark_eV": -6.1}, "Te 5p": {"electrons_per_atom": 3.2, "centre_eV": null, "lower_mark_eV": null, "upper_mark_eV": -1.9}, "S 3p": {"electrons_per_atom": 4.7, "centre_eV": -3.18, "lower_mark_eV": null, "upper_mark_eV": -0.5}, "Br 4p": {"electrons_per_atom": 5.6, "centre_eV": -2.14, "lower_mark_eV": -4.1, "upper_mark_eV": -0.5}}, "shares_within_0.3_eV_of_the_valence_band_top_percent": {"S 3p": 42, "Ag 4d": 32, "Br 4p": 23, "Te 5p": 1, "the rest": 2}, "shares_within_0.3_eV_of_the_conduction_band_bottom_percent": {"Te 5p": 25, "S 3p": 15, "Ag 4d": 5, "Br 4p": 2, "Te 5s": 1, "the rest": 53}, "shares_of_the_highest_filled_state_percent": {"S 3p": 70, "Ag 4d": 28, "the rest": 1}, "shares_of_the_lowest_empty_state_percent": {"Te 5p": 17, "Ag 4d": 5, "Br 4p": 2, "S 3p": 1, "the rest": 75}}, "structure": {"cell": {"a": 7.854, "c": 11.275}, "sites": [["Ag", "9b", 0.1294, 0.8706, 0], ["Te", "3a", 0, 0, 0.6685], ["S", "9b", 0.1513, 0.8487, 0.7754], ["Br", "3a", 0, 0, 0.3316]], "relaxed_in": "r²SCAN+rVV10", "starting_structure": "a calculated one, made by putting other elements into a structure from the Materials Project or the Crystallography Open Database and relaxing it with the learned potential PET-OMat"}, "ground_state": {"method": "r²SCAN+rVV10", "program": "our DFT code", "energy_above_hull_meV_per_atom": 5, "magnetic_order": "none"}, "notes_on_the_results": {"notes": ["Part of Te 5p lies far down, among the s bands, which pull its lower mark down to −11.3 eV, and can pull its centre too, which comes out at −4.99 eV, so neither is given as a value.", "Part of S 3p lies far down, among the s bands, which pull its lower mark down to −5.7 eV, so that isn't given as a value.", "Energies are from the valence-band top, and states are counted down to −12 eV, or −17 for Te 5s, Te 5p, S 3p and Br 4p. A shell may have gaps between its marks, so its centre is a mean and needn't be a level. Weight in a distant band can pull a mark far out, and the centre too.", "The rest of the states lies in shells that aren't named, such as most elements' outer s, or in no orbital, as between the atoms. At the conduction-band bottom it is so large that the named shells are a poor description. Most metals' empty p shells aren't projected on, so their neighbours' counts and shares take in part of that weight."]}, "run_times": {"this_property": ["Our DFT code, r²SCAN+rVV10 single point with density of states (8 atoms, 5×5×5 k-mesh, 10×10×10 k-mesh for the density of states): 16 s on 16 vCPUs (AMD EPYC)."]}}